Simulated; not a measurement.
{"formula": "Cu2HgSnTe4", "space_group": "I-42m", "property": "point defect", "of": {"defect": "Co on Sn's site"}, "method": {"name": "r²SCAN+rVV10 supercell at one k-point, searched from several starting structures in PBEsol, corrected for its size, and set against HSE06's band edges", "program": "VASP 6.6.1, with our DFT code for the band edges and the permittivity, and pydefect 0.10.1 for the correction", "known_error": "Twenty-nine levels of Ti to Cu, nearly all in tetrahedral semiconductors, were 0.2 eV from measured ones on average, but both in gaps of over 3.5 eV were 0.8 too high; formation energies were 0.5 eV off for Schottky and Frenkel pairs, nearly all in halides, and a like calculation of neutral oxygen vacancies was 0.8 eV off; those tests had no host whose gap r²SCAN closes."}, "notes": ["Charges from +1 to −3 were calculated, in a supercell of 48 atoms whose images lie 11.6 Å apart. There, at one mean-value k-point, away from Γ, VASP relaxed 22 defect structures with PBEsol, and then, with r²SCAN+rVV10, the best at each charge that the defect held. A relaxation stops, often at its first step in the second functional, once it is predicted to gain under 4 meV more in the first or 8 meV in the second, and that gain is counted. One that runs out of steps may have up to 50 meV left. The size correction (after Kumagai and Oba) uses a static permittivity of 13.0 to 14.7 by axis, from our DFT code's perturbation theory with r²SCAN. That functional gives this crystal next to no gap, so the permittivity is a rough one, from a coarse k-mesh that avoids the points of high symmetry, and with the response to a field in HSE06.", "The remaining notes are on the crystal's structure and ground state.", "r²SCAN+rVV10 puts Cu's and Ag's filled d levels too high, so such a compound's gap is typically 0.6 to 1.1 eV too narrow, and can close."], "caution": "Some of these results are doubtful; see the notes after them.", "values": {"host_band_gap_eV": 0.39, "stable_charges": null, "transition_levels": [{"charges": "0/-1", "above_valence_band_eV": null, "below_conduction_band_eV": null}, {"charges": "-1/-2", "above_valence_band_eV": 0.35, "below_conduction_band_eV": 0.04}], "formation_energy_with_fermi_level_at_valence_band_top_eV": {"0": null, "-1": 1.22, "-2": 1.57}, "formation_energy_with_fermi_level_in_mid_gap_eV": 1.03, "growth_for_these_energies": {"favours_the_defect": "most", "chemical_potentials_from_elements_at_0_K_eV": {"Co": -0.18, "Sn": -0.35}, "in_equilibrium_with": ["elemental Cu", "solid HgTe from the Materials Project", "solid Cu₅Sn₂Te₇ from the Materials Project", "solid CuCo₂Te₄ (structure by analogy)"]}, "unpaired_electrons": {"-1": 4, "-2": 3}}, "structure": {"cell": {"a": 6.22, "c": 12.295}, "sites": [["Cu", "4d", 0, 0.5, 0.25], ["Hg", "2a", 0, 0, 0], ["Sn", "2b", 0, 0, 0.5], ["Te", "8i", 0.2476, 0.2476, 0.3574]], "relaxed_in": "r²SCAN+rVV10", "starting_structure": "a calculated one from the Materials Project"}, "ground_state": {"method": "r²SCAN+rVV10", "program": "our DFT code", "energy_above_hull_meV_per_atom": 2, "magnetic_order": "none"}, "notes_on_the_results": {"notes": ["Aligned by the mean electrostatic potential, HSE06's valence-band top lies 0.36 eV below r²SCAN+rVV10's, and its conduction-band bottom 0.12 eV above r²SCAN+rVV10's, whose bands overlap by 0.10 eV with the supercell's settings. Since its bands meet or nearly do, r²SCAN+rVV10's edges needn't be the same states as HSE06's, so whatever rests on them is rough. Spin–orbit coupling is left out, and may narrow that gap by up to a few tenths of an eV. Unless it is said below, a deep level stays put while those edges move, so its depth changes by that edge's shift.", "The level (0/−1) isn't given: a further hole may well be held like the one before it, but this method can't show how deeply. Whatever that state's energy, the charges +1 and −1 cross 0.12 eV above the valence-band top and 0.27 eV below the conduction-band bottom, so the acceptor level is at least that deep.", "At a charge of −1, with four unpaired electrons and 67% of the atoms' spin on one Co, it has 4 Te at 2.55 Å, where Sn had 4 Te at 2.80 Å. At a charge of −2, with three unpaired electrons and 83% of the atoms' spin on one Co, it has 4 Te at 2.57 Å, where Sn had 4 Te at 2.80 Å. At a charge of +1, it has 4 Te at 2.46 Å, where Sn had 4 Te at 2.80 Å.", "These energies put the crystal 2 meV per atom above its competing phases of other formulas, which is within the functional's error, so it is taken as level with them, which narrows the chemical potentials' range or fixes them.", "Where Co has a partly filled d or f shell, its levels are less sure, since r²SCAN misplaces such a shell. That near the conduction-band bottom, and at so high a charge, (−1/−2) may not lie in the gap at all, given the error of the correction for the cell's size.", "These further numbers aren't settled. By r²SCAN+rVV10's own states, at +1, 0, −1, −2 and −3, (0/−1) lies 0.09 eV inside the valence band. A carrier in a wide orbital is counted from its band edge there, and moves with it from r²SCAN to HSE06. The energy of so spread a hole depends on the cell. At its one k-point, the perfect crystal's highest filled level lies 0.14 eV below the valence-band top.", "Whether a charge more positive than 0 is stable isn't known, since that turns on an energy that this method can't give.", "These numbers aren't settled, and are only for information. The charges that came out stable are +1, −1 and −2. With the Fermi level at the valence-band top, the formation energy came out at 0.98 eV at a charge of +1 and 1.20 eV or less at 0. A bound isn't a run's energy, but that of the next charge with a weakly bound carrier added. Counted from the valence-band top, the runs put the level (+1/−1) at 0.12 eV.", "With the Fermi level at the valence-band top, the formation energy is 2.97 eV at a charge of −3. By these runs that charge is never stable, and in a larger cell the defect may not keep it.", "The level (−1/−2) lies inside r²SCAN's own conduction band, and would leave the gap if it moved with that edge to HSE06's. Only the nearest neighbours are listed, so longer bonds may be left out."]}, "run_times": {"this_property": ["Our DFT code, r²SCAN single point, 2 runs (8 atoms): 10 s (36 k-points) and 32 s (392 k-points) on 4 vCPUs (Intel Xeon).", "Our DFT code, r²SCAN single point with band energies, 2 runs (8 atoms, 200 k-points): 13 s (bands at 100 k-points) and 20 s (bands at 301 k-points) on 16 vCPUs (AMD EPYC).", "Our DFT code, r²SCAN single point with band energies, 2 runs (8 atoms): 13 s (75 k-points, bands at 4 k-points) and 23 s (200 k-points, bands at 7 k-points) on 4 vCPUs (Intel Xeon).", "Our DFT code, HSE06 single point with band energies, 2 runs (8 atoms, 75 k-points): 35 s (bands at 1 k-point) and 80 s (bands at 3 k-points) on 16 vCPUs (AMD EPYC).", "Our DFT code, HSE06 single point (8 atoms, 75 k-points): 46 s on 16 vCPUs (AMD EPYC).", "Our DFT code, r²SCAN DFPT permittivity and Born charges with their ground state, stopped by an error (8 atoms, 32 k-points): 15 s on 16 vCPUs (AMD EPYC).", "Our DFT code, HSE06 DFPT permittivity and Born charges with their ground state (8 atoms, 32 k-points): 32 min on 16 vCPUs (AMD EPYC).", "Our DFT code, r²SCAN DFPT Γ-point phonons with their ground state (8 atoms, 32 k-points): 43 min on 4 vCPUs (Intel Xeon).", "pydefect, finite-size charge corrections, 27 runs: 2 to 3 s each on 4 vCPUs (AMD EPYC), summing to 74 s.", "Its runs, timed or not, include those on the perfect crystal, and any on an element, but not those behind its hull of competing phases."]}}